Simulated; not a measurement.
{"property": "adsorption energy", "adsorbate": "H2O", "adsorbate_name": "water", "adsorbate_formula": "H2O", "surface": "bare Cu(110)", "series": ["Adsorption of the hydrides of C, N, O and F on bare Cu(110), changing the element", "Adsorption of OHx on bare Cu(110), changing the number of H", "Adsorption of oxidants on bare Cu(110), changing the oxidant", "Adsorption of H2O on bare Cu, changing the face"], "definition": "The energy of the slab with one adsorbate, less those of the relaxed clean slab and the free adsorbate, so that a negative one means binding. It has no zero-point, thermal or spin–orbit term.", "method": "Plane-wave PAW DFT, with a dipole correction and Gaussian smearing of 0.2 eV, extrapolated to none. r²SCAN+rVV10 relaxed the slabs at a cutoff of 570 eV with a shifted 2×2 mesh, and their energies are single points with a shifted 4×4 mesh. rev-vdW-DF2, vdW-DF2 and RPBE each relaxed the lowest structure and its references again, with no search of its own (so a looser form may be lower in it) and with the slab scaled to its own lattice, at 510 eV (570 for vdW-DF2). The free adsorbate is in a box, at Γ with 0.01 eV of smearing. The DFT code's cutoffs are the middle of a smooth edge, and its single points have its search for lower electronic states. The slab's runs have no spin.", "slab": "The slab was cut from the bulk crystal, with 6 atomic layers. The lowest 2 are held at the bulk's places. Its cell has 72 Cu, and one adsorbate on one side, which is 0.93 per nm².", "search": "The learned potential PET-MAD with D3 and another learned potential proposed poses from 208 starts and 24 further moves. DFT took a few steps in 10 trials, and went on to relax 4. The search was for the whole molecule, and didn't look for its reactions, whose products may lie much lower. Starts were put in contact, so a barrier may lie between the gas and a structure here.", "known_errors": "Against 16 measured energies of NH₃ and small organic molecules on Cu, Ag, Au and Pt, r²SCAN+rVV10 failed our check. It missed them by 0.22 eV on average (31% of their mean), always binding too strongly, and changes between like cases by 0.22 eV (42%). The other methods' errors in the energies were 11% in rev-vdW-DF2, 34% in vdW-DF2 and 55% in RPBE (4 cases). Against the RPA on its own structures, on Cu, Ru, Mo and TiN, r²SCAN+rVV10 bound molecules more strongly by 0.42 eV on average (44%, in 38 cases), and atoms and radicals by 0.45 eV (12%, in 17). rev-vdW-DF2 did so by 21% and 13%. In 70 random cases, two searches that were at least as thorough as this one differed by over 0.05 eV in five (by up to 1.2 eV, or about 50%), and in a sixth only one of them found a minimum with the molecule whole. So a lower structure is missed in a few per cent or more. In 25 cases, 1.3 to 2 times the area moved the energy by 0.02 eV on average (1%), and 0.19 at most. On ten metallic faces two more held layers moved CO's and O's energies by 0.06 eV on average (2%), and by 0.13 at most.", "adsorption_energy_eV": {"r²SCAN+rVV10": -0.62, "rev-vdW-DF2": -0.47, "vdW-DF2": -0.35, "RPBE": -0.16}, "agreement": "The 4 functionals agree on the sign. They span 0.46 eV, or 74% of r²SCAN+rVV10's value.", "in_r²SCAN+rVV10": {"geometry": {"about": "A bond here is a distance within 0.4 Å of the sum of two covalent radii, or 0.3 Å with H.", "binding": "Its O is bonded to 1 Cu of the surface.", "bonds_to_the_surface": {"adsorbate O (which had bonds to 2 H) to surface Cu": {"ang": [2.12], "bond_index_ICOBI": [0.14]}}, "height_of_its_lowest_O_over_the_outermost_Cu_ang": 2.05, "its_most_changed_bonds_free_and_adsorbed_ang": {"O–H": [[0.96, 0.97], [0.96, 0.97]]}, "angles_free_and_adsorbed_deg": {"at its bonded O": [[104.4], [104.0]]}, "largest_move_in_the_slab_but_for_H_ang": {"Cu": 0.08}, "shortest_distance_to_its_periodic_images_ang": 8.54}, "parts_of_the_energy_eV": {"straining_the_slab": 0.03, "straining_the_adsorbate": 0.0, "joining_the_two_in_those_shapes": -0.65}, "rVV10's_term_within_the_whole_eV": -0.13, "bader_charges_e": {"net_on_the_adsorbate's_atoms": 0.0, "at_its_closest_bonds_before_and_after": {"adsorbate O (which had bonds to 2 H)": [-1.14, -1.17], "surface Cu": [-0.01, 0.18]}}, "dipole_of_the_free_adsorbate_debye": 1.84, "work_function_clean_and_covered_eV": [4.53, 4.32], "d_band_centre_of_the_clean_site_from_the_fermi_level_eV": {"Cu": -2.43}, "vibrations": {"about": "Harmonic and unscaled. The slab is fixed but for atoms bonded to the adsorbate (unless 6.5 or more times as heavy as their partner), so some modes are partly the slab's. The zero-point change is with all of it fixed. The adsorbed list has only modes with over 12% of their kinetic energy on the adsorbate. Modes against the surface are rough, and those under 100 cm⁻¹ aren't listed.", "free_per_cm": [3914, 3808, 1639], "adsorbed_per_cm": [3727, 3644, 1605, 515, 505, 265, 139], "change_of_zero_point_energy_on_adsorption_eV": 0.06}, "other_relaxed_structures": [{"binding": "Its O is bonded to 2 Cu of the surface.", "closest_bonds": ["adsorbate O (which had bonds to 2 H) to surface Cu, 2.28 Å", "adsorbate O (which had bonds to 2 H) to surface Cu, 2.30 Å"], "energy_from_the_same_zero_eV": -0.55}], "structure": {"about": "In Å, from the slab's nearest atom, with z along the outward normal.", "cell_ang": [[10.07, 0.0, 0.0], [0.0, 10.681, 0.0], [0.0, 0.0, 23.0]], "adsorbate": ["O -0.01 0.77 1.98", "H -0.78 1.35 1.96", "H 0.75 1.37 1.96"], "nearest_atoms_of_the_slab": ["Cu 0.00 0.00 0.00", "Cu -2.54 0.01 -0.11", "Cu 2.55 0.01 -0.11", "Cu 0.00 3.60 -0.09", "Cu -1.26 1.80 -1.22", "Cu 1.26 1.80 -1.21", "Cu -2.51 3.58 -0.08", "Cu 2.51 3.58 -0.08", "Cu -1.26 -1.76 -1.22", "Cu 1.26 -1.76 -1.22"]}}, "as_the_other_functionals_relaxed_it": {"rev-vdW-DF2": {"lattice_longer_by_percent": 1.3, "bond_from_its_O_to_Cu_ang": 2.16}, "vdW-DF2": {"lattice_longer_by_percent": 5.4, "bond_from_its_O_to_Cu_ang": 2.29}, "RPBE": {"lattice_longer_by_percent": 3.2, "bond_from_its_O_to_Cu_ang": 2.3}}, "orbital_levels_from_the_vacuum_eV": {"about": "An empty level within 1.2 eV of the vacuum is left out.", "r²SCAN+rVV10": {"free_adsorbate": {"highest_filled": -7.59}}}, "runs_below": "They are those on the slab with its adsorbate, and any that ran out of memory. The references' had like inputs, and are left out with their warnings. The first steps were stopped after six on purpose, which the DFT code can call a failure.", "run_times": ["relaxations with a learned potential, and not DFT (75 atoms): 19 s on one shared H100.", "search for poses with the learned potential PET-MAD-S 1.6.0 and D3 (75 atoms): 600 s on 16 vCPUs (Intel Xeon).", "r²SCAN+rVV10 first steps from several poses in the DFT code, 3 runs (75 atoms): 348 to 1,079 s each on 8 vCPUs (AMD EPYC).", "r²SCAN+rVV10 relaxation, 3 runs (75 atoms): 226 to 458 s each on 8 vCPUs (AMD EPYC, Intel Xeon).", "r²SCAN+rVV10 forces at displaced structures, for vibrations, in the DFT code (75 atoms): 1,164 s on 8 vCPUs (AMD EPYC).", "r²SCAN+rVV10 single point, 2 runs (75 atoms): 241 to 1,101 s each on 16 vCPUs (AMD EPYC, Intel Xeon).", "rev-vdW-DF2 relaxation (75 atoms): 110 s on 8 vCPUs (AMD EPYC).", "rev-vdW-DF2 single point (75 atoms): 53 s on 16 vCPUs (AMD EPYC).", "vdW-DF2 relaxation (75 atoms): 454 s on 8 vCPUs (AMD EPYC).", "vdW-DF2 single point (75 atoms): 146 s on 16 vCPUs (AMD EPYC).", "RPBE relaxation (75 atoms): 278 s on 8 vCPUs (AMD EPYC).", "RPBE single point (75 atoms): 110 s on 16 vCPUs (AMD EPYC)."]}